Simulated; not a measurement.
{"formula": "TaNb2C3", "space_group": "C2/m", "property": "plasma frequency and Fermi velocity", "method": {"name": "r²SCAN", "program": "The DFT code and BoltzTraP2 26.3.1", "known_error": "In our tests on 28 metals, its plasma frequencies missed the measured ones by 13% in the median and were mostly too high, most of all in the magnets Fe and FeSn, at 1.7 and 2.6 times the measured."}, "notes": ["BoltzTraP2 interpolated the bands from 11034 irreducible k-points. The sums over the Fermi surface are at 300 K, without spin–orbit coupling. The plasma frequency is Drude's, unscreened. All electrons are taken to have one mean free path λ, which isn't calculated. Correlations that make electrons heavier are left out."], "structure": {"cell": {"a": 5.48, "b": 9.494, "c": 5.483, "beta": 109.47}, "sites": [["Ta", "4g", 0, 0.3339, 0], ["Nb", "2a", 0, 0, 0], ["Nb", "2d", 0, 0.5, 0.5], ["Nb", "4h", 0, 0.1653, 0.5], ["C", "4i", 0.2535, 0, 0.753], ["C", "8j", 0.2498, 0.3318, 0.7531]], "relaxed_in": "r²SCAN", "starting_structure": "a calculated one from the Alexandria database"}, "values": {"plasma_frequency_eV": 6.68, "rms_fermi_velocity_1e5_m_per_s": 7.82, "resistivity_times_mean_free_path_1e-16_ohm_m2": 8.9, "lowest_plasma_frequency_eV": 6.37, "highest_plasma_frequency_eV": 6.9, "resistivity_times_mean_free_path_along_best_axis_1e-16_ohm_m2": 8.38, "resistivity_times_mean_free_path_along_worst_axis_1e-16_ohm_m2": 9.64}, "ground_state": {"method": "r²SCAN", "program": "dft", "energy_above_hull_meV_per_atom": 13, "magnetic_order": "none"}, "notes_on_the_results": {"notes": ["The plasma frequency is 6.90 eV at 19° from a, 6.75 along b and 6.37 at 19° from the normal to the ab plane, with a root mean square of 6.68.", "The resistivity times λ is 8.38 × 10⁻¹⁶ Ω m² at 20° from a, 8.77 along b and 9.64 at 20° from the normal to the ab plane, with a harmonic mean of 8.90.", "The remaining notes are on the crystal's structure and ground state.", "Another structure of this formula, one from our own calculations in space group P6_3/mcm, lies 7 meV per atom below the crystal."]}, "run_times": {"this_property": ["r²SCAN single point with band energies, 17 runs (12 atoms, 7×7×7 k-mesh): from 10 s (bands at 165 k-points) to 29 s (bands at 1,576 k-points) on 16 vCPUs (AMD EPYC), summing to 5.5 min.", "BoltzTraP2, band interpolation and Boltzmann transport, 3 runs (12 atoms, 6 bands): from 10 s (165 irreducible k-points) to 16 s (1,241 irreducible k-points) on 4 vCPUs (Intel Xeon), summing to 36 s.", "BoltzTraP2, band interpolation and Boltzmann transport, 2 runs (12 atoms, 6 bands): 61 s (3,757 irreducible k-points) and 6.2 min (11,034 irreducible k-points) on 32 vCPUs (AMD EPYC).", "Together these used 5.4 vCPU-hours."]}}